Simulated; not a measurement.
{"formula": "KCrSeS", "space_group": "R3m", "property": "relaxed structure and formation energy", "method": {"name": "r²SCAN", "program": "dft", "known_error": "On compounds other than oxides and halides in our tests, it missed measured formation enthalpies by 0.06 eV per atom and volumes by 1.6% on average. Its competing phases and elements may have used any of our builds. Put on one zero, their energies agreed within 0.13 meV per atom in nine of ten, but about one magnetic run in fifty ended in another state."}, "notes": ["A learned potential took the relaxation's first steps, and DFT finished it. No distortion of lower symmetry was looked for, except any that an order of spins or orbitals brings, so the crystal may be unstable against one.", "The hull is built from a list of measured and predicted phases of these elements, in the same method. Most of those were relaxed by a learned potential and then loosely by DFT, which in a few left the potential's cell as it was.", "In our tests the cohesive energies of 22 transition metals missed by 0.4 eV per atom on average, and a compound carries its elements' errors in proportion.", "Our list of phases has no other structure of this formula, so none was compared.", "r²SCAN can choose the wrong magnetic order, or give one to a crystal that really has none."], "caution": "Some of these results are doubtful; see the notes after them.", "values": {"formation_energy_eV_per_atom": -1.187, "energy_above_hull_meV_per_atom": 7, "cohesive_energy_eV_per_atom": 3.64, "band_gap_eV": 1.52, "gap_is_direct": false, "least_direct_gap_eV": 1.76, "density_g_per_cm3": 3.83, "volume_Å3_per_atom": 21.94, "magnetic_order": "ferromagnetic", "kind_of_order_is_decided_in_this_method": false, "net_moment_μB_per_formula_unit": 3.0, "dimensions_of_bonding": 3, "is_polar": true, "nearest_neighbours_Å": {"Cr–S": 2.48, "Cr–Se": 2.56, "K–S": 3.1}, "neighbours": {"K": "3 S at 3.10 Å and 3 Se at 3.24 Å", "Cr": "3 S at 2.48 Å and 3 Se at 2.56 Å [CrS₃Se₃ octahedron, angles 84 to 98°]", "Se": "3 Cr at 2.56 Å and 3 K at 3.24 Å", "S": "3 Cr at 2.48 Å and 3 K at 3.10 Å"}, "shortest_distances_of_other_pairs_Å": {"K–K": 3.74, "Cr–Cr": 3.74}, "lowest_mixture_of_other_formulas": [{"formula": "KCrS2", "space_group": "R-3m", "share_of_atoms": 0.5, "formation_energy_eV_per_atom": -1.262, "structure_is_from": "the Materials Project"}, {"formula": "KCrSe2", "space_group": "R-3m", "share_of_atoms": 0.5, "formation_energy_eV_per_atom": -1.127, "structure_is_by_analogy": true}], "energy_above_that_mixture_meV_per_atom": 7}, "structure": {"cell": {"a": 3.74, "c": 21.73}, "sites": [["K", "3a", 0, 0, 0], ["Cr", "3a", 0, 0, 0.4922], ["Se", "3a", 0, 0, 0.222], ["S", "3a", 0, 0, 0.769]], "relaxed_in": "r²SCAN", "before_relaxation": {"source": "a calculated one from the Open Quantum Materials Database", "space_group": "R3m", "cell": {"a": 3.759, "c": 21.723}, "sites": [["K", "3a", 0, 0, 0], ["Cr", "3a", 0, 0, 0.4913], ["Se", "3a", 0, 0, 0.2205], ["S", "3a", 0, 0, 0.7694]]}}, "notes_on_the_results": {"notes": ["Through its 3 Se and 3 S, Cr shares edges with 6 Cr. That count leaves out K.", "The formation energy is relative to bcc K, antiferromagnetic bcc Cr, trigonal Se and orthorhombic S₈.", "The magnetic order is undecided, since the lowest states are too close to rank with confidence.", "The gap depends on the order: in r²SCAN and on the same k-points, another state, with opposed spins and no net moment, has a gap that is 0.10 eV wider.", "The band gap is indirect, from Γ to a point near k = (0.24, 0, 0.96). Both edges of the gap belong to the majority spin. The least direct gap within one spin lies at a point near k = (0.2, 0.03, 0.83). Here k is in the reciprocal axes of the conventional cell.", "Without a U, the gap in r²SCAN of a compound with moments on an open d shell can be several times too narrow."]}, "run_times": {"relaxation_and_ground_state": ["The learned potential PET-OMat, first guess at the structure, which DFT may not use (4 atoms): 10 s on 4 vCPUs (AMD EPYC).", "r²SCAN single point, 16 runs: from 4 s (4 atoms, 81 k-points, light settings) to 41 s (16 atoms, 36 k-points, spin-polarised, light settings) on 4 vCPUs (Intel Xeon), summing to 3.6 min.", "r²SCAN single point (16 atoms, 64 k-points, spin-polarised, light settings): 15 s on 16 vCPUs (Intel Xeon).", "r²SCAN relaxation (4 atoms, 108 k-points, spin-polarised, 6 steps): 18 s on 4 vCPUs (Intel Xeon).", "r²SCAN single point with band energies, 3 runs (4 atoms, 400 k-points, spin-polarised): from 14 s (bands at 19 k-points) to 43 s (bands at 95 k-points) on 4 vCPUs (Intel Xeon), summing to 72 s.", "Together these used 25 vCPU-minutes."]}}